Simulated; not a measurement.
{"formula": "Sr2Rh3Sn", "space_group": "R-3m", "property": "electric field gradients and quadrupole couplings", "method": {"name": "r²SCAN", "program": "dft", "known_error": "In our tests on 74 crystals, 83 quadrupole couplings of various elements lay typically 10% from the measured ones, and within 25% four times in five, though small ones can be far off."}, "notes": ["The gradients are for atoms at rest. Vzz is the tensor's principal value of largest size. A coupling is the size of eQVzz/h, for the isotope's tabulated quadrupole moment Q (Stone, IAEA, INDC(NDS)-0833, 2021).", "Spin–orbit coupling is left out, which can move the gradients at and beside Sn. In our tests it moved some heavy elements' by next to nothing, and Bi's in Bi₂Se₃ by over half."], "caution": "Some of these results are doubtful; see the notes after them.", "structure": {"cell": {"a": 5.792, "c": 12.745}, "sites": [["Sr", "6c", 0, 0, 0.3732], ["Rh", "9d", 0.5, 0, 0.5], ["Sn", "3a", 0, 0, 0]], "relaxed_in": "r²SCAN", "starting_structure": "a calculated one from the Open Quantum Materials Database"}, "values": {"sites": {"Sr": {"Vzz_1e21_V_per_m2": 1.47, "asymmetry": 0.0, "Vzz_axis": "along c (towards a neighbouring Sr)", "isotope": "87Sr", "quadrupole_coupling_size_MHz": 10.9, "highest_NQR_line_MHz": 1.81}, "Rh": {"Vzz_1e21_V_per_m2": -6.65, "asymmetry": 0.28}, "Sn": {"Vzz_1e21_V_per_m2": -12.1, "asymmetry": 0.0}}}, "ground_state": {"method": "r²SCAN", "program": "dft", "energy_above_hull_meV_per_atom": 0, "magnetic_order": "none"}, "notes_on_the_results": {"notes": ["At Rh and Sn, a coarser mesh of k-points may change the gradient by up to a quarter, or by 0.04 × 10²¹ V/m² where it is small."]}, "run_times": {"this_property": ["r²SCAN single point with electric field gradients (6 atoms, 15×15×15 k-mesh): 14 s on 16 vCPUs (AMD EPYC).", "r²SCAN single point with electric field gradients (6 atoms, 12×12×12 k-mesh): 19 s on 4 vCPUs (AMD EPYC).", "Together these used 5.0 vCPU-minutes."]}}